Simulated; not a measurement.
{"property": "local vibrational modes of a defect", "host": "germanium", "formula": "Ge", "defect": "B on a site of Ge", "symbol": "B_Ge", "charge": "-1", "space_group_of_the_host": "Fd-3m", "series": ["Local modes of an atom on a site of Ge in germanium", "Local modes of B_Ge in germanium, by charge", "Local modes of B_Ge(-1) across hosts"], "method": "Every value is calculated by DFT, and not measured, in the plane-wave PAW program VASP 6.6.1, and is in the meta-GGA r²SCAN unless it's under another method's name. The cell has 64 sites, on the measured lattice (at 298 K, doi:10.1107/S0021889875010965), with a shifted 2×2×2 k-mesh, a cutoff of 500 eV and the PAW files B_GW and Ge_d. Its charge has a uniform background, and its forces no correction for that. Each run began with a rough one in PBEsol, from neutral atoms, whose mismatch in charge can set off a BRMIX warning there. The form and spin that it starts from were the lowest at this charge in HSE06, in a search of many sites, shapes and spins in our DFT code, on an earlier build, in which this charge is stable for some Fermi levels. That leaves out states whose carrier spreads into the host's bands. Such a search misses a lower form in about 4% of cases. r²SCAN relaxed that start, and moved the light atom (B#1) by ±0.02 Å along three axes. The other force constants began as the perfect supercell's in r²SCAN, with guessed springs for new bonds. Those that a local mode needs were then calculated, by further moves along it, until at least 95% of it lay along calculated moves. That analysis is by our own code. To compare methods, r²SCAN, the screened hybrid HSE06 and the GGAs PBEsol and RPBE were each set to relax the defect in a cell of 64 sites with one k-point, and to move it there along the highest of those modes, up to three (only the highest of a degenerate set), allowing for a small change in their shape. All keep that one lattice. Each method's own would change its values. There is no dispersion term, spin–orbit coupling, temperature or zero-point expansion of the lattice.", "lab_check": "For modes of heavier atoms, r²SCAN passed a check against 45 measured lines in semiconductors, with none in an oxide. It found no mode for one. Its harmonic values of the rest were 2.0% off on average and 9% at worst, and its changes between defects in one host were 8% off, with the right sign in 269 of the 270 that were over 3%. HSE06 was about 2% off, and PBEsol and RPBE 3 to 4% too low. Over both H and heavier atoms, 45 isotope shifts were 4.6% off. Most of the measured lines were read in abstracts, reviews and tables, and no mode in a gap of the host's bands was among them.", "known_error": "No larger cell was tried in this host. In silicon, a cell of this size with this k-mesh mostly gave wavenumbers up to 3% lower than one of 216 sites, and another structure for H beside Pt or Ag. Harder PAW files at 950 eV changed 115 defects' modes by 0.5% on average and 7% at most. Moving every atom changed three defects' by at most 0.2%. A mode near a band's edge can count as local in one cell and not in another, and one can be missed if it's weakly localised, above all in a gap, or if it lies mostly on a displaced neighbour. Under 1,000 cm⁻¹ HSE06's values, which come from its forces, are now and then rough. ", "definitions": "A local mode here lies outside the perfect crystal's phonon bands (over 1% above their top, or in a gap and 2.5% clear of them), and has at least 30% of its kinetic energy on the light atoms and their neighbours. The defect's other atoms may have modes of their own, which are given apart, and only where they were calculated and lie over 2% above the bands. The point group is that of the atoms within about 3 Å of the defect, to 0.05 Å. Modes that it makes degenerate are given as one, at their mean, since the cell's shape and its k-points can split them, and can lower the point group too. Wavenumbers are harmonic unless they're called anharmonic, and are for each element's commonest isotope. Whether a mode shows in infrared absorption or Raman scattering isn't calculated. A light atom's force constants and own wavenumbers are with every other atom held, along its three principal axes, and aren't lines of a spectrum. Its quartiles are those of the wavenumbers among which its kinetic energy along that axis is shared once all atoms move. Inside the host's bands these are rough, since they rest mostly on the perfect crystal's force constants, and are no sharp lines. A small v is a vacancy.", "structure_in_r²SCAN": {"shape": "One B lies on a 4-fold site of Ge, with 4 Ge at 2.16 Å.", "point_group": "Td", "atoms_Å": {"B#1": "0.000 0.000 0.000", "Ge#2": "-1.245 1.244 -1.244", "Ge#3": "-1.244 -1.244 1.244", "Ge#4": "1.244 1.244 1.245", "Ge#5": "1.244 -1.245 -1.244"}, "largest_force_left_eV/Å": 0.002}, "electrons_in_r²SCAN": {"net_spin_μB": 0, "least_gap_within_one_spin_at_the_k_point_eV": 0.89, "energies_of_other_net_spins_above_it_unrelaxed_with_64_sites_and_one_k_point_eV": {"2 μB": 0.8}}, "top_of_the_host's_phonon_bands_in_r²SCAN": "297 cm⁻¹, from the force constants of a perfect cell of 216 sites.", "local_modes": [{"r²SCAN_wavenumber_cm⁻¹": 533, "degeneracy": 3, "split_in_this_cell_into_cm⁻¹": [533, 533, 533], "lies": "80% above the host's phonon bands", "shares_of_its_kinetic_energy": {"B#1": 0.93}, "isotopes_in_r²SCAN": [{"change": "¹⁰B in place of ¹¹B at B#1", "wavenumber_cm⁻¹": 557, "shift_cm⁻¹": 24.2}], "by_method_with_64_sites_and_one_k_point_cm⁻¹": {"r²SCAN": 548, "HSE06": 561, "PBEsol": 546, "RPBE": 558}, "methods'_range_as_%_of_their_mean": 2.7}], "light_atoms_in_r²SCAN": [{"atom": "B#1", "neighbours_Å": {"Ge#4": 2.155, "Ge#2": 2.155, "Ge#5": 2.155, "Ge#3": 2.155}, "principal_axes": [{"axis": "-0.62 -0.41 -0.67", "force_constant_eV/Å²": 10.8, "own_wavenumber_cm⁻¹": 517, "quartiles_cm⁻¹": [530, 530, 530]}, {"axis": "-0.71 0.66 0.25", "force_constant_eV/Å²": 10.8, "own_wavenumber_cm⁻¹": 517, "quartiles_cm⁻¹": [530, 530, 530]}, {"axis": "-0.34 -0.63 0.70", "force_constant_eV/Å²": 10.8, "own_wavenumber_cm⁻¹": 516, "quartiles_cm⁻¹": [530, 530, 530]}]}], "bonds_by_method_with_64_sites_and_one_k_point_Å": {"mean from B#1 to Ge#4, Ge#2, Ge#5 and Ge#3": {"r²SCAN": 2.155, "HSE06": 2.15, "PBEsol": 2.142, "RPBE": 2.139}}, "host_crystal": {"primitive_cell_Å": ["0.0000 2.8289 -2.8289", "-2.8285 -2.8288 0.0000", "0.0000 2.8289 2.8289"], "supercell_matrices": {"64 sites": [[2, 4, 2], [2, 0, 2], [2, 0, -2]]}}, "run_times": ["r²SCAN relaxation, force constants and local modes, in VASP, in the small cell, on a 2×2×2 k-mesh (64 atoms): 3,546 s on 32 vCPUs (AMD EPYC).", "r²SCAN relaxation and displacements, in VASP, in the small cell (64 atoms): 784 s on 16 vCPUs (AMD EPYC).", "HSE06 relaxation and displacements, in VASP, in the small cell (64 atoms): 2,288 s on 32 vCPUs (AMD EPYC).", "PBEsol relaxation and displacements, in VASP, in the small cell (64 atoms): 341 s on 16 vCPUs (AMD EPYC).", "RPBE relaxation and displacements, in VASP, in the small cell (64 atoms): 435 s on 16 vCPUs (AMD EPYC).", "r²SCAN single point at another spin, in VASP, in the small cell (64 atoms): 141 s on 32 vCPUs (Intel Xeon)."]}